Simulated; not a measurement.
{"formula": "LaTiO3", "space_group": "Pm-3m", "property": "magnetic ground state among collinear orders", "method": {"name": "r²SCAN", "program": "dft", "known_error": "On oxides and halides that come out as metals without a U in our tests, it told rightly whether a magnet has a net moment or is an antiferromagnet in 25 of 44, and gave moments to 32 of 38 that have no magnetic order. Its competing phases and elements may have used one too. Put on one zero, their energies agreed within 0.13 meV per atom in nine of ten, but about one magnetic run in fifty ended in another state."}, "notes": ["A real form can lie above another if it is made at high pressure or temperature. DFT can also misrank two forms, as r²SCAN puts rutile above anatase, and hcp Co above bcc."], "caution": "Some of these results are doubtful; see the notes after them.", "structure": {"cell": {"a": 3.933}, "sites": [["La", "1a", 0, 0, 0], ["Ti", "1b", 0.5, 0.5, 0.5], ["O", "3c", 0, 0.5, 0.5]], "relaxed_in": "r²SCAN", "starting_structure": "a calculated one from the Materials Project"}, "values": {"magnetic_order": "none", "kind_of_order_is_decided_in_this_method": true, "net_moment_μB_per_formula_unit": 0.0, "list_of_orders": [{"order": "parallel spins (0.2 μB on Ti)", "energy_meV_per_magnetic_atom": -6.5}, {"order": "no moments", "energy_meV_per_magnetic_atom": 0}]}, "measured": ["Measured on LaTiO3 (phase not stated): saturation moment per atom 0.0014 μB (4.2 K, weak ferromagnet).", "Measured on LaTiO3 (phase not stated): saturation moment per atom 0.0014 μB (polycrystal, 4.2 K, weak ferromagnet, approximate value)."], "ground_state": {"method": "r²SCAN", "program": "dft", "energy_above_hull_meV_per_atom": 42}, "notes_on_the_results": {"notes": ["By their coarse meshes of k-points, the list's energies can be several meV off.", "In r²SCAN+U the crystal comes out ferromagnetic instead.", "The crystal lies 42 meV per atom above another structure of this formula, a measured one (COD 1532652) in space group Pnma.", "This is the lowest state found from five collinear starts. The list's distances and energies, per Ti, are from rougher runs with fewer k-points, on the structure relaxed from parallel spins. With the two compared states relaxed and with the full k-points, none of them keeps its moments."]}}